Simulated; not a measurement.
{"formula": "CdIn4As4Se", "space_group": "R3m", "property": "band gap under pressure", "method": {"name": "r²SCAN+rVV10, from cells of slightly less and more volume with the shape and atoms relaxed, at 0 K", "program": "dft", "known_error": "In our tests of r²SCAN on nine mostly stiff crystals without moments, the gap's dE/d ln V was on average 1.0 eV from the measured one and its dE/dP 7 meV per GPa, though a soft crystal's error per GPa can be many times that."}, "caution": "The crystal's structure or ground state is in some doubt; see the notes after the results.", "values": {"gap_slope_with_pressure_meV_per_GPa": 74.6, "gap_slope_with_log_volume_eV": -4.37, "least_direct_gap_slope_with_log_volume_eV": -4.37, "hydrostatic_bulk_modulus_GPa": 58.5}, "structure": {"cell": {"a": 4.299, "c": 52.852}, "sites": [["Cd", "3a", 0, 0, 0], ["In", "3a", 0, 0, 0.1983], ["In", "3a", 0, 0, 0.3986], ["In", "3a", 0, 0, 0.5978], ["In", "3a", 0, 0, 0.7984], ["As", "3a", 0, 0, 0.049], ["As", "3a", 0, 0, 0.2484], ["As", "3a", 0, 0, 0.4488], ["As", "3a", 0, 0, 0.8486], ["Se", "3a", 0, 0, 0.6474]], "relaxed_in": "r²SCAN+rVV10", "starting_structure": "a calculated one, made by putting other elements into a structure from the Materials Project or the Crystallography Open Database and relaxing it with the learned potential PET-OMat"}, "ground_state": {"method": "r²SCAN+rVV10", "program": "dft", "energy_above_hull_meV_per_atom": 8, "band_gap_eV": 0.14, "magnetic_order": "none"}, "notes_on_the_results": {"notes": ["With 1% less and more volume (steps of 0.01 in ln V), and the shape and atoms relaxed, the pressure changes by +0.60 and −0.57 GPa, which is a bulk modulus of 58.5 GPa. Each 1% of volume changes a by 0.34% and c by 0.33%.", "The r²SCAN+rVV10 gap changes by +44 meV when squeezed and by −43 meV when stretched, so dE/d ln V is −4.37 eV and dE/dP is 74.6 meV per GPa.", "The gap stays direct, so the least direct gap has nearly the same slope.", "The remaining notes are on the crystal's structure and ground state.", "In r²SCAN+rVV10, a gap as narrow as this crystal's is often half the real one, or less."]}, "run_times": {"this_property": ["r²SCAN+rVV10 relaxation in a fixed cell, 5 runs (10 atoms, 169 k-points): from 10 s (1 step) to 21 s (4 steps) on 16 vCPUs (AMD EPYC), summing to 77 s.", "r²SCAN+rVV10 single point with band energies, 3 runs (10 atoms): from 9 s (100 k-points, bands at 55 k-points) to 14 s (169 k-points, bands at 88 k-points) on 16 vCPUs (AMD EPYC), summing to 33 s.", "Together these used 29 vCPU-minutes."]}}